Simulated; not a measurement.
{"formula": "Si3N4", "space_group": "Fd-3m", "property": "sound speeds, the Debye temperature, and rough estimates of the thermal conductivity", "method": {"name": "Christoffel's equation for sound, starting from the crystal as relaxed in vdW-DF2", "program": "VASP 6.6.1", "run_in": "vdW-DF2", "by_quantity": ["Debye temperature, longitudinal speed of sound, transverse speed of sound: vdW-DF2, from the elastic constants"], "in_general": "The elastic constants, from strained cells in the ground state's own method, give the speeds and the Debye temperature. Cahill's model gives the conductivity of a glass, and Slack's formula a rough one for the crystal, with no scattering calculated and the anharmonicity guessed from Poisson's ratio. In our test on 51 measured crystals, with r²SCAN's elastic constants, Slack's was typically off by a factor of 2.6, either way. The ground state's own program gives the stresses. Our own scripts fit the elastic constants to them, and apply the published formulas."}, "structure": {"origin_choice": 2, "cell": {"a": 7.881}, "sites": [["Si", "8a", 0.125, 0.125, 0.125], ["Si", "16d", 0.5, 0.5, 0.5], ["N", "32e", 0.2576, 0.2576, 0.2576]], "relaxed_in": "vdW-DF2", "starting_structure": "a calculated one from the Open Quantum Materials Database"}, "values": {"longitudinal_sound_speed_of_a_polycrystal_in_km/s": 12.26, "shear_sound_speed_of_a_polycrystal_in_km/s": 7.86, "Debye_mean_of_the_sound_speeds_in_km/s": 8.52, "highest_sound_speed_in_any_direction_in_km/s": 13.38, "lowest_sound_speed_in_any_direction_in_km/s": 6.29, "acoustic_impedance_of_a_polycrystal_in_MRayl": 46.7, "Debye_temperature_from_the_elastic_constants_in_K": 1232, "least_lattice_thermal_conductivity_at_300_K_by_Cahill's_model_in_W/(m_K)": 1.82, "lattice_thermal_conductivity_at_300_K_by_Slack's_formula_in_W/(m_K)": 120.0}, "notes_on_the_results": {"notes": ["Sound, from the elastic constants by VASP's vdW-DF2: in a polycrystal 12.26 km/s lengthwise and 7.86 in shear, from a bulk modulus of 258 GPa, a shear modulus of 235 GPa and a density of 3.81 g/cm³. Its acoustic impedance is 46.7 MRayl.", "The three waves' speeds in km/s are 10.98, 9.14 and 9.14 along a. Over all directions they range from 6.29 to 13.38.", "Debye temperature: 1232 K, from a mean speed of 8.52 km/s, which is over the single crystal's directions and weights the slowest waves most.", "Cahill's model gives 1.82 W/(m K) at 300 K for the conductivity that its lattice would have as a glass, which is roughly the least that it could have.", "Slack's formula gives 120 W/(m K) at 300 K, for 14 atoms in the primitive cell and a Grüneisen parameter of 1.11, which is only guessed from Poisson's ratio, 0.15. No scattering of phonons was calculated."]}, "run_times": {"this_calculation": ["The learned potential PET-OMat, finite-difference Hessian to precondition DFT's relaxation, 2 runs (14 atoms): 9 s each on 4 vCPUs (AMD EPYC).", "VASP, vdW-DF2 relaxation in a fixed cell for the elastic constants, 2 runs (14 atoms, 6×6×6 k-mesh, 3 steps): 80 to 94 s each on 16 vCPUs (AMD EPYC).", "Together these used 48 vCPU-minutes."]}}